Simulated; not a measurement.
{"property": "hyperfine couplings of a paramagnetic defect, as ESR and ENDOR would see them", "host": "cubic BN", "formula": "BN", "defect": "C on a site of N next to Mg on a site of B", "symbol": "C_N–Mg_B", "charge": -1, "spin_S": "1/2", "method": "Every coupling is calculated by DFT, and not measured, in the plane-wave PAW program VASP 6.6.1 (a patched build), with the tensors as in Szász, Hornos, Marsman and Gali (Phys. Rev. B 88, 075202). Each is under its method's name: the screened hybrid HSE06; DD-PBE0, an unscreened hybrid with a share of 1/ε∞ = 0.224 of exact exchange (with ε∞ from r²SCAN in our DFT code); the meta-GGA r²SCAN; or the GGA PBEsol. With less exact exchange a trapped carrier tends to spread further. The cell has 216 sites, on r²SCAN's lattice from our DFT code, with the Γ point alone, a cutoff of 405 eV and the PAW files B, C, Mg_pv and N. The starting structure and the spin came from an earlier search over sites, shapes and spins, in r²SCAN and HSE06 in our DFT code. HSE06 relaxed it at that spin, aiming at forces under 0.05 eV/Å. Each method was then made self-consistent at that one structure and spin, from HSE06's orbitals. The contact term includes VASP's perturbative term for the core's polarisation at B, C and N, which VASP finds with a GGA's potential in every method. It leaves out the frozen core's polarisation at Mg. The calculation is scalar-relativistic, with no spin–orbit coupling, and so has no g shift and no orbital term. It has no vibrations either. Nuclear spins, moments and abundances are from EasySpin's table, after Stone (IAEA INDC(NDS)-0658 and 0650).", "lab_check": "For nuclei other than transition-metal guests' own, the method passed its check against 73 measured couplings of 45 centres: HSE06's median error in a coupling's size was 7%, with 65 within 30%. DD-PBE0's was 7%, r²SCAN's 10% and PBEsol's 19%. HSE06's median error in 16 measured quadrupole couplings' sizes was 8%, and 58 of 71 centres had the point group of their source's model. Signs weren't checked, and many of the measured values were read from abstracts or from others' tables. Another 8 measured centres have no finished calculation.", "known_error": "In tests in HSE06 on a few centres, the largest coupling of the atom with the most spin changed by up to 7% in a cell twice as large (5 centres, in SiC, AlN, Si₃N₄ and HfO₂), by up to 3% with a higher cutoff and finer grids (9 centres), and by under 1% when relaxed further (10). In the first two of those tests, weaker couplings changed by up to 11% and 6%. All of those were at the Γ point. For five more centres in smaller cells of InGaZnO₄, In₂O₃ and ZnO, three of them at a mean-value point, the higher cutoff and finer grids changed none by over 4%. In narrower gaps the spin reaches further, and the errors are larger: for Se⁺ in Si, in PBEsol, 512 sites on a mesh changed the nearest Si's coupling by about 20%, and a weaker one by over a factor of two. Each PAW file was tested on a few small radicals or free ions, against all-electron X2C in PySCF in the same functional, with the coupling's operator by our own code. Each isotope below has VASP's error in a for the worst test with s-like spin, and for the worst with pure p or d spin, whose a comes from polarisation alone, where there was such a test. Those errors are percentages of the all-electron HSE06 value, and a positive one lies on the side away from zero. With p or d spin, much of r²SCAN's and PBEsol's difference from HSE06 in a is this error in the core's treatment, so b and the atoms' spins compare the functionals more fairly. The field gradients weren't tested in that way. Quadrupole couplings of B, Zn, Ga, Ge and In may be somewhat off. Searching 61 defects again, with three times the random moves, found a lower state at 7 of their 183 stable charges (4%).", "definitions": "Couplings are for H = S·A·I, with the state's whole spin S, and include the sign of the isotope's magnetic moment. The isotropic part a is the contact term. The axial part b is half of the dipolar principal value of largest size, so an axial tensor has a + 2b along its axis and a − b across it. At g = 2, 28.0 MHz splits a line by 1 mT. Vzz is the electric field gradient's principal value of largest size, and η is |Vxx − Vyy|/|Vzz|. In the methods other than HSE06, b and Vzz are from the principal values whose axes lie nearest to HSE06's. An atom's spin is the net spin, in electrons, of all the space that is nearer to it than to any other atom, so a vacancy's is shared among its neighbours. The parts by angular momentum are those within its PAW sphere, which misses much of a diffuse orbital and can take in some of a neighbour's. Places are in Å from the defect's middle. They and the axes are in the Cartesian frame of the primitive cell below. A small v is a vacancy.", "structure_in_HSE06": {"in_words": "One C lies 0.35 Å from a 4-fold site of N, with 3 B at 1.54 Å and 1 Mg at 1.88 Å. One Mg lies on a 4-fold site of B, with 3 N at 1.83 Å and 1 C at 1.88 Å. Those two atoms are 1.88 Å apart.", "atoms_as_element_x_y_z_spin": ["C -0.54 -0.54 0.54 0.64", "Mg 0.54 0.54 -0.54 0.09", "B -1.28 -1.28 -0.58 0.00", "B 0.58 -1.28 1.28 0.00", "B -1.28 0.58 1.28 0.00", "N 1.61 1.61 0.50 0.01", "N -0.50 1.61 -1.61 0.01", "N 1.61 -0.50 -1.61 0.01"]}, "spin_on_all_atoms_by_element": {"HSE06": {"B": 0.03, "C": 0.64, "Mg": 0.09, "N": 0.24}, "DD-PBE0": {"B": 0.03, "C": 0.64, "Mg": 0.09, "N": 0.24}, "r²SCAN": {"B": 0.01, "C": 0.64, "Mg": 0.09, "N": 0.26}, "PBEsol": {"B": 0.06, "C": 0.58, "Mg": 0.09, "N": 0.28}}, "isotopes": {"¹³C": {"I": "1/2", "γ/2π_MHz/T": 10.708, "natural_abundance_percent": 1.07, "tests_on_radicals": {"with s-like spin": {"all_electron_a_in_HSE06_MHz": 288, "VASP's_error_percent": {"HSE06": 1, "r²SCAN": 9, "PBEsol": 5}}, "with pure p spin": {"all_electron_a_in_HSE06_MHz": 83.2, "VASP's_error_percent": {"HSE06": 5, "r²SCAN": 40, "PBEsol": 19}}, "VASP's_error_in_b_in_HSE06_percent": 3}}, "²⁵Mg": {"I": "5/2", "γ/2π_MHz/T": -2.608, "Q_barn": 0.199, "natural_abundance_percent": 10.0, "tests_on_radicals": {"with s-like spin": {"all_electron_a_in_HSE06_MHz": -177, "VASP's_error_percent": {"HSE06": 0, "r²SCAN": -6, "PBEsol": 0}}, "VASP's_error_in_b_in_HSE06_percent": 1}}, "¹¹B": {"I": "3/2", "γ/2π_MHz/T": 13.663, "Q_barn": 0.04059, "natural_abundance_percent": 80.1, "tests_on_radicals": {"with s-like spin": {"all_electron_a_in_HSE06_MHz": 375, "VASP's_error_percent": {"HSE06": 1, "r²SCAN": 2, "PBEsol": 4}}, "with pure p spin": {"all_electron_a_in_HSE06_MHz": -22.0, "VASP's_error_percent": {"HSE06": 99, "r²SCAN": -81, "PBEsol": 5}}, "VASP's_error_in_b_in_HSE06_percent": 2}}, "¹⁴N": {"I": "1", "γ/2π_MHz/T": 3.078, "Q_barn": 0.02044, "natural_abundance_percent": 99.632, "tests_on_radicals": {"with s-like spin": {"all_electron_a_in_HSE06_MHz": 127, "VASP's_error_percent": {"HSE06": 2, "r²SCAN": 13, "PBEsol": 5}}, "with pure p spin": {"all_electron_a_in_HSE06_MHz": 26.2, "VASP's_error_percent": {"HSE06": 6, "r²SCAN": 67, "PBEsol": 22}}, "VASP's_error_in_b_in_HSE06_percent": 3}}}, "about_the_shells": "No symmetry was imposed on the runs. The approximate point group has those of the crystal's operations that keep the nearby atoms within 0.07 Å (0.2 Å in a flexible network, if its bonds match), and the main spins and their couplings within 15%, in HSE06 or on a mesh if one was run. Spins and tensors are averaged over it, since the supercell and its k-point often have less symmetry than the defect. Where they split like nuclei by more than that, the group found is too low. A shell is the nuclei of one element that lie about as far from the defect's middle and whose principal values match within about 5% of the largest, by symmetry or by chance. Its values are their mean, and its place, neighbours and axis are those of one of them. Only the defect's own atoms, those with the most spin and the most strongly coupled are given, and none that lies nearly as close to the defect's image in the next cell. The values are for one frozen structure, whose spin can be gathered on fewer atoms than ESR finds. A real centre that hops or tunnels between like distortions shows their average, and one on another of the host's sites may differ.", "approximate_point_group": "C3v", "shells": [{"nucleus": "¹³C", "count": 1, "role": "the defect's own and the one with the most spin in HSE06", "place_Å": "-0.54 -0.54 0.54", "neighbours": "3 B at 1.54 Å and 1 Mg at 1.88 Å", "spin_on_each_atom": {"HSE06": 0.639, "DD-PBE0": 0.636, "r²SCAN": 0.639, "PBEsol": 0.582}, "spin_in_its_sphere_in_HSE06": {"s": 0.024, "p": 0.397}, "isotropic_a_MHz": {"HSE06": 76.0, "DD-PBE0": 73.3, "r²SCAN": 121, "PBEsol": 55.8}, "core's_part_of_a_in_HSE06_MHz": -81.1, "axial_b_MHz": {"HSE06": 71.1, "DD-PBE0": 70.9, "r²SCAN": 72.6, "PBEsol": 64.9}, "principal_values_in_HSE06_MHz": [218, 4.95, 4.95], "axis_of_b_in_HSE06": "0.58 0.58 -0.58"}, {"nucleus": "²⁵Mg", "count": 1, "role": "the defect's own", "place_Å": "0.54 0.54 -0.54", "from_the_nearest_atom_with_the_most_spin_Å": 1.88, "neighbours": "3 N at 1.83 Å and 1 C at 1.88 Å", "spin_on_each_atom": {"HSE06": 0.092, "DD-PBE0": 0.091, "r²SCAN": 0.089, "PBEsol": 0.085}, "spin_in_its_sphere_in_HSE06": {"s": 0.016, "p": 0.038, "d": 0.015}, "isotropic_a_MHz": {"HSE06": -36.6, "DD-PBE0": -36.3, "r²SCAN": -33.6, "PBEsol": -29.6}, "axial_b_MHz": {"HSE06": -6.93, "DD-PBE0": -6.91, "r²SCAN": -7.08, "PBEsol": -6.68}, "principal_values_in_HSE06_MHz": [-50.5, -29.7, -29.7], "axis_of_b_in_HSE06": "0.58 0.58 -0.58", "quadrupole_coupling_eQVzz/h_MHz": {"HSE06": 12.5, "DD-PBE0": 12.4, "r²SCAN": 12.3, "PBEsol": 11.6}, "η_in_HSE06": 0.0}, {"nucleus": "¹¹B", "count": 3, "place_Å": "-1.28 0.58 1.28", "from_the_nearest_atom_with_the_most_spin_Å": 1.54, "neighbours": "1 C at 1.54 Å and 3 N at 1.57 to 1.58 Å", "spin_on_each_atom": {"HSE06": 0.002, "DD-PBE0": 0.002, "r²SCAN": -0.003, "PBEsol": 0.007}, "spin_in_its_sphere_in_HSE06": {"s": -0.005, "p": -0.013}, "isotropic_a_MHz": {"HSE06": -23.0, "DD-PBE0": -22.6, "r²SCAN": -26.9, "PBEsol": -17.1}, "core's_part_of_a_in_HSE06_MHz": 2.09, "axial_b_MHz": {"HSE06": 2.95, "DD-PBE0": 2.94, "r²SCAN": 2.85, "PBEsol": 2.7}, "principal_values_in_HSE06_MHz": [-26.5, -25.5, -17.1], "axis_of_b_in_HSE06": "-0.37 0.85 0.37", "quadrupole_coupling_eQVzz/h_MHz": {"HSE06": -1.42, "DD-PBE0": -1.42, "r²SCAN": -1.46, "PBEsol": -1.42}, "η_in_HSE06": 0.02}, {"nucleus": "¹⁴N", "count": 3, "place_Å": "-2.18 -0.34 2.18", "from_the_nearest_atom_with_the_most_spin_Å": 2.33, "neighbours": "4 B at 1.54 to 1.58 Å", "spin_on_each_atom": {"HSE06": 0.052, "DD-PBE0": 0.052, "r²SCAN": 0.054, "PBEsol": 0.055}, "spin_in_its_sphere_in_HSE06": {"s": 0.006, "p": 0.036}, "isotropic_a_MHz": {"HSE06": 16.2, "DD-PBE0": 16.0, "r²SCAN": 17.4, "PBEsol": 14.5}, "core's_part_of_a_in_HSE06_MHz": -2.66, "axial_b_MHz": {"HSE06": 3.09, "DD-PBE0": 3.1, "r²SCAN": 3.25, "PBEsol": 3.23}, "principal_values_in_HSE06_MHz": [22.4, 13.1, 13.1], "axis_of_b_in_HSE06": "0.68 0.26 -0.68", "quadrupole_coupling_eQVzz/h_MHz": {"HSE06": -0.22, "DD-PBE0": -0.21, "r²SCAN": -0.21, "PBEsol": -0.17}, "η_in_HSE06": 0.58}, {"nucleus": "¹¹B", "count": 3, "place_Å": "-3.06 -3.06 -0.56", "from_the_nearest_atom_with_the_most_spin_Å": 3.73, "neighbours": "4 N at 1.54 to 1.57 Å", "spin_on_each_atom": {"HSE06": 0.008, "DD-PBE0": 0.009, "r²SCAN": 0.009, "PBEsol": 0.009}, "spin_in_its_sphere_in_HSE06": {"s": 0.001, "p": 0.005}, "isotropic_a_MHz": {"HSE06": 6.39, "DD-PBE0": 6.44, "r²SCAN": 7.21, "PBEsol": 6.39}, "core's_part_of_a_in_HSE06_MHz": -0.83, "axial_b_MHz": {"HSE06": 1.37, "DD-PBE0": 1.38, "r²SCAN": 1.46, "PBEsol": 1.43}, "principal_values_in_HSE06_MHz": [9.14, 5.03, 5.02], "axis_of_b_in_HSE06": "0.55 0.55 0.63", "quadrupole_coupling_eQVzz/h_MHz": {"HSE06": -0.19, "DD-PBE0": -0.19, "r²SCAN": -0.2, "PBEsol": -0.19}}, {"nucleus": "¹⁴N", "count": 3, "place_Å": "1.61 1.61 0.50", "from_the_nearest_atom_with_the_most_spin_Å": 3.04, "neighbours": "3 B at 1.50 Å and 1 Mg at 1.83 Å", "spin_on_each_atom": {"HSE06": 0.012, "DD-PBE0": 0.012, "r²SCAN": 0.013, "PBEsol": 0.016}, "spin_in_its_sphere_in_HSE06": {"s": 0.001, "p": 0.009}, "isotropic_a_MHz": {"HSE06": 2.1, "DD-PBE0": 2.07, "r²SCAN": 2.18, "PBEsol": 1.79}, "core's_part_of_a_in_HSE06_MHz": -0.72, "axial_b_MHz": {"HSE06": 0.92, "DD-PBE0": 0.93, "r²SCAN": 0.99, "PBEsol": 1.1}, "principal_values_in_HSE06_MHz": [3.94, 1.18, 1.17], "axis_of_b_in_HSE06": "0.69 0.69 0.20", "quadrupole_coupling_eQVzz/h_MHz": {"HSE06": -3.39, "DD-PBE0": -3.39, "r²SCAN": -3.43, "PBEsol": -3.19}, "η_in_HSE06": 0.01}, {"nucleus": "¹¹B", "count": 3, "place_Å": "-1.25 -3.06 1.25", "from_the_nearest_atom_with_the_most_spin_Å": 2.71, "neighbours": "4 N at 1.56 to 1.57 Å", "spin_on_each_atom": {"HSE06": -0.001, "DD-PBE0": -0.001, "r²SCAN": -0.001, "PBEsol": 0.0}, "spin_in_its_sphere_in_HSE06": {"p": -0.001}, "isotropic_a_MHz": {"HSE06": -0.08, "DD-PBE0": -0.06, "r²SCAN": -0.45, "PBEsol": -0.04}, "core's_part_of_a_in_HSE06_MHz": 0.2, "axial_b_MHz": {"HSE06": 1.12, "DD-PBE0": 1.11, "r²SCAN": 1.11, "PBEsol": 1.02}, "principal_values_in_HSE06_MHz": [2.16, -1.53, -0.85], "axis_of_b_in_HSE06": "0.21 0.96 -0.21", "quadrupole_coupling_eQVzz/h_MHz": {"HSE06": 0.07, "DD-PBE0": 0.07, "r²SCAN": 0.08, "PBEsol": 0.06}}, {"nucleus": "¹⁴N", "count": 6, "place_Å": "1.48 -2.16 0.34", "from_the_nearest_atom_with_the_most_spin_Å": 2.6, "neighbours": "4 B at 1.55 to 1.58 Å", "spin_on_each_atom": {"HSE06": 0.004, "DD-PBE0": 0.004, "r²SCAN": 0.004, "PBEsol": 0.004}, "spin_in_its_sphere_in_HSE06": {"p": 0.003}, "isotropic_a_MHz": {"HSE06": 1.07, "DD-PBE0": 1.06, "r²SCAN": 1.06, "PBEsol": 0.95}, "core's_part_of_a_in_HSE06_MHz": -0.23, "axial_b_MHz": {"HSE06": 0.4, "DD-PBE0": 0.4, "r²SCAN": 0.42, "PBEsol": 0.39}, "principal_values_in_HSE06_MHz": [1.86, 0.72, 0.61], "axis_of_b_in_HSE06": "-0.58 0.70 0.41", "quadrupole_coupling_eQVzz/h_MHz": {"HSE06": 0.19, "DD-PBE0": 0.19, "r²SCAN": 0.19, "PBEsol": 0.19}, "η_in_HSE06": 1.0}], "agreement_between_methods": {"about": "Each is against HSE06. The overlap is 1 − Σ|s − s′|/Σ(|s| + |s′|) over all atoms, and is 1 where their spins are the same. The counts and the mean are over the shells above that have a principal value of 5 MHz or more in HSE06, and the mean is of the changes' sizes, in the principal value whose axis lies nearest to that of HSE06's largest. DD-PBE0 has nearly HSE06's share of exact exchange in this host, so their agreement is little test.", "DD-PBE0": {"overlap_of_the_atoms'_spins": 1.0, "shells_with_the_same_sign_of_a": "5 of 5", "same_strongest_shell": true, "mean_change_in_the_largest_principal_value_percent": 1}, "r²SCAN": {"overlap_of_the_atoms'_spins": 0.98, "shells_with_the_same_sign_of_a": "5 of 5", "same_strongest_shell": true, "mean_change_in_the_largest_principal_value_percent": 12}, "PBEsol": {"overlap_of_the_atoms'_spins": 0.94, "shells_with_the_same_sign_of_a": "5 of 5", "same_strongest_shell": true, "mean_change_in_the_largest_principal_value_percent": 12}}, "host_crystal": {"space_group": "F-43m", "primitive_cell_Å": ["1.8049 -1.8049 0.0000", "-1.8049 0.0000 -1.8049", "1.8049 1.8049 0.0000"], "supercell_matrix": [[-3, 0, 3], [-3, 0, -3], [-3, -6, -3]], "nearest_image_Å": 10.8}, "run_times": ["a rough start in PBEsol or PBEsol+U, an HSE06 relaxation, and the couplings in HSE06 and then in the three other methods, in VASP (216 atoms): 3,003 s on 16 vCPUs (AMD EPYC)."]}